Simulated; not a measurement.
{"formula": "Rb5AuO2Te", "space_group": "P4/mmm", "property": "effective masses", "method": {"name": "r²SCAN+rVV10 without spin–orbit coupling or phonons, as the bare bands' conductivity masses, averaged over each edge's carriers at 300 K", "program": "The DFT code and BoltzTraP2 26.3.1"}, "notes": ["A carrier's mass is the harmonic mean over directions.", "The distance to the next band is the least at one k-point, among the states within 0.1 eV of the edge.", "Spin–orbit coupling on its heavy atoms can change the masses markedly.", "The remaining notes are on the crystal's structure and ground state.", "In our tests on compounds of Rh, Ir, Pd, Pt or Au with oxygen or a halogen, the gap in r²SCAN+rVV10 was typically 30 to 50% narrower than HSE06's, which may itself be too wide.", "With spin–orbit coupling a gap in r²SCAN+rVV10 is usually too narrow, so it needn't be nearer the real one than the gap without."], "caution": "Some of these results are doubtful; see the notes after them.", "values": {"electron_mass_mₑ": 1.0, "electron_masses_by_direction_mₑ": {"in the ab plane": 0.89, "along c": 1.5}, "electron_density_of_states_mass_mₑ": 1.6, "effective_density_of_conduction_states_at_300_K_per_cm3": 5e+19, "conduction_bottom_at": "X", "distance_to_the_next_conduction_band_eV": 2.04, "hole_mass_mₑ": 3.0, "hole_masses_by_direction_mₑ": {"in the ab plane": 2.2, "along c": 8.9}, "hole_density_of_states_mass_mₑ": 6.7, "effective_density_of_valence_states_at_300_K_per_cm3": 4.4e+20, "valence_top_at": "Z", "distance_to_the_next_valence_band_eV": 0.0}, "structure": {"cell": {"a": 5.616, "c": 9.444}, "sites": [["Rb", "1a", 0, 0, 0], ["Rb", "4i", 0, 0.5, 0.2647], ["Au", "1b", 0, 0, 0.5], ["O", "2g", 0, 0, 0.2882], ["Te", "1c", 0.5, 0.5, 0]], "relaxed_in": "r²SCAN+rVV10", "starting_structure": "a calculated one from the Alexandria database"}, "ground_state": {"method": "r²SCAN+rVV10", "program": "dft", "energy_above_hull_meV_per_atom": 0, "magnetic_order": "none"}, "notes_on_the_results": {"notes": ["Two bands meet at the valence top, to within 5 meV.", "The gap of these bands, 1.23 eV, is well under HSE06's with spin–orbit coupling, 2.21, so their edges may be other states than the real ones, or have other shapes."], "on_the_method": {"known_error": "These bands' gap is far from HSE06's, which our tests don't cover, and a light band's mass can then be off by a factor of two or more."}}, "run_times": {"this_property": ["r²SCAN+rVV10 single point with band energies, 2 runs (9 atoms, 36 k-points): 16 s (bands at 1 k-point) and 28 s (bands at 30 k-points) on 4 vCPUs (Intel Xeon).", "r²SCAN+rVV10 single point with band energies, 4 runs (9 atoms, 36 k-points): from 15 s (bands at 245 k-points) to 26 s (bands at 153 k-points) on 16 vCPUs (Intel Xeon), summing to 78 s.", "BoltzTraP2, band interpolation and Boltzmann transport (9 atoms, 3 bands, 388 irreducible k-points): 3 s on 4 vCPUs (AMD EPYC).", "Together these used 24 vCPU-minutes."]}}